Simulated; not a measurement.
{"formula": "HoPd2Si2", "space_group": "I4/mmm", "property": "electric field gradients and quadrupole couplings", "method": {"name": "r²SCAN", "program": "our DFT code", "known_error": "In our tests on 74 crystals, 83 quadrupole couplings of various elements lay typically 10% from the measured ones, and within 25% four times in five, though small ones can be far off."}, "notes": ["The gradients are for atoms at rest. Vzz is the tensor's principal value of largest size. A coupling is the size of eQVzz/h, for the isotope's tabulated quadrupole moment Q (Stone, IAEA, INDC(NDS)-0833, 2021).", "The gradient at Pd is what is left of large parts that cancel. In our repeats of gradients over 0.3 × 10²¹ V/m² that passed our other checks, our DFT code's and VASP's sizes differed by over a quarter at 3 of 36 sites of Pd and 12 of 55 of Pt.", "In our tests on five metals of lanthanides with 4f in the core, each relaxed in both codes, our DFT code's and VASP's gradients at atoms other than the lanthanide and Pt differed by up to a quarter, and small ones and their asymmetries by more.", "Any hyperfine field from the 4f moments of Ho is left out.", "The remaining notes are on the crystal's structure and ground state.", "Ho is calculated as trivalent, with its 4f electrons held in the core, so their moment and levels are left out. Its PAW file is pslibrary's, regenerated with an added f projector that was set by agreement with VASP."], "caution": "Some of these results are doubtful; see the notes after them.", "values": {"sites": {"Ho": {"Vzz_1e21_V_per_m2": null}, "Pd": {"Vzz_1e21_V_per_m2": 1.13, "asymmetry": 0.0, "Vzz_axis": "along c", "isotope": "105Pd", "quadrupole_coupling_size_MHz": 18.0, "highest_NQR_line_MHz": 5.41}, "Si": {"Vzz_1e21_V_per_m2": 0.5, "asymmetry": 0.0}}}, "structure": {"cell": {"a": 4.118, "c": 9.902}, "sites": [["Ho", "2a", 0, 0, 0], ["Pd", "4d", 0, 0.5, 0.25], ["Si", "4e", 0, 0, 0.3835]], "relaxed_in": "r²SCAN", "starting_structure": "a calculated one from the Materials Project"}, "ground_state": {"method": "r²SCAN", "program": "our DFT code", "energy_above_hull_meV_per_atom": 0, "magnetic_order_without_4f_moments": "none"}, "notes_on_the_results": {"notes": ["In 10²¹ V/m², Vzz comes out as −0.32 (asymmetry 0.00) at Ho. That isn't given as a value, since the 4f electrons are frozen as a round shell, which leaves out their own gradient.", "By Löwdin's projections, Pd's d orbitals hold 9.28 electrons, and dxy + dx²−y² − (dxz + dyz)/2 − dz² is +0.02, with z along the axis of Vzz. These counts move charge from anions to cations, so they compare only between sites with like neighbours, and to about 0.03 electron. A positive imbalance makes Vzz more positive, but uneven p orbitals, which aren't counted, often outweigh it.", "At Si, a coarser mesh of k-points may change the gradient by up to a quarter, or by 0.04 × 10²¹ V/m² where it is small."]}, "run_times": {"this_property": ["Our DFT code, r²SCAN single point with electric field gradients, 2 runs (5 atoms): 12 s (2,304 k-points) and 21 s (4,800 k-points) on 4 vCPUs (AMD EPYC).", "Our DFT code, r²SCAN single point (5 atoms, 1,125 k-points): 12 s on 4 vCPUs (AMD EPYC).", "Together these used 3.0 vCPU-minutes."]}}